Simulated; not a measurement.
{"series": "Y_W in monolayer WS₂", "what_changes": "the biaxial strain", "about": "These values are gathered from the members' own records, and the series may have further members that aren't given here. A pair of members is compared in the methods that have both. The methods disagree on it if two put it in opposite orders, each by more than any stated margin, and it's otherwise too close to tell if one is within that margin. Signs are counted likewise. A percentage is null where the mean size is within the margin. Agreement between methods doesn't show that they're right.", "quantities": [{"quantity": "the neutral defect's formation energy, with every element from its own phase, in eV", "methods_and_checks": ["Plane-wave DFT, of single defects or pairs in free-standing monolayers, in cells of 72 to 252 sites at Γ, with no spin–orbit coupling. Each charge's lowest shape and spin was searched for, and charged cells are corrected to a lone defect. HSE06, r²SCAN+rVV10 and rev-vdW-DF2 are relaxed on their own lattices. The screened hybrid, whose exact exchange follows the sheet's screening, is a single point on HSE06's structure. X_Y is X on a site of Y, v a vacancy, ad an adatom and i an interstitial. The levels missed their lab check, by about 15% of the gap against 12 that were measured on substrates, and ordered those no better than chance. HSE06's type of doping was right in 24 of 26 cases. No formation energy was checked against a measurement."], "members": [{"member": "-2%", "HSE06": 2.13, "r²SCAN+rVV10": 1.66, "rev-vdW-DF2": 1.79}, {"member": "0%", "HSE06": 1.12, "r²SCAN+rVV10": 0.68, "rev-vdW-DF2": 0.85}, {"member": "+2%", "HSE06": 0.1, "r²SCAN+rVV10": -0.32, "rev-vdW-DF2": -0.09}, {"member": "+4%", "note": "In rev-vdW-DF2 a carrier spreads over the cell, unlike in HSE06.", "HSE06": -0.93, "r²SCAN+rVV10": -1.31, "rev-vdW-DF2": -1.0}], "agreement": {"margin": 0.1, "all methods": {"on_each_member's_sign": {"agree": 3, "disagree": 0, "too_close_to_tell": 1}, "on_each_pair's_order": {"agree": 6, "disagree": 0}}, "r²SCAN+rVV10 against HSE06": {"on_each_member's_sign": {"agree": 3, "disagree": 0, "too_close_to_tell": 1}, "on_each_pair's_order": {"agree": 6, "disagree": 0}, "mean_difference": -0.427, "mean_absolute_difference_as_percent_of_the_mean_size": 40.0, "mean_absolute_difference_in_changes_between_members_as_percent_of_their_mean_size": 2.8}, "rev-vdW-DF2 against HSE06": {"on_each_member's_sign": {"agree": 3, "disagree": 0, "too_close_to_tell": 1}, "on_each_pair's_order": {"agree": 6, "disagree": 0}, "mean_difference": -0.217, "mean_absolute_difference_as_percent_of_the_mean_size": 20.3, "mean_absolute_difference_in_changes_between_members_as_percent_of_their_mean_size": 8.7}}}, {"quantity": "the (+1/0) level, in eV above the middle of each method's own gap", "methods_and_checks": ["Plane-wave DFT, of single defects or pairs in free-standing monolayers, in cells of 72 to 252 sites at Γ, with no spin–orbit coupling. Each charge's lowest shape and spin was searched for, and charged cells are corrected to a lone defect. HSE06, r²SCAN+rVV10 and rev-vdW-DF2 are relaxed on their own lattices. The screened hybrid, whose exact exchange follows the sheet's screening, is a single point on HSE06's structure. X_Y is X on a site of Y, v a vacancy, ad an adatom and i an interstitial. The levels missed their lab check, by about 15% of the gap against 12 that were measured on substrates, and ordered those no better than chance. HSE06's type of doping was right in 24 of 26 cases. No formation energy was checked against a measurement."], "members": [{"member": "-2%", "note": "HSE06's gap is 2.55 eV.", "HSE06": -1.38, "screened hybrid": -1.35, "r²SCAN+rVV10": -1.25, "rev-vdW-DF2": -1.14}, {"member": "0%", "note": "HSE06's gap is 2.36 eV.", "HSE06": -1.22, "screened hybrid": -1.2, "r²SCAN+rVV10": -1.12, "rev-vdW-DF2": -1.1}, {"member": "+2%", "note": "HSE06's gap is 1.87 eV.", "HSE06": -1.1, "screened hybrid": -1.08, "r²SCAN+rVV10": -1.06, "rev-vdW-DF2": -1.03}, {"member": "+4%", "note": "No such level was found in or near the gap."}], "agreement": {"margin": 0.1, "all methods": {"on_each_member's_sign": {"agree": 3, "disagree": 0}, "on_each_pair's_order": {"agree": 1, "disagree": 0, "too_close_to_tell": 2}}, "screened hybrid against HSE06": {"on_each_member's_sign": {"agree": 3, "disagree": 0}, "on_each_pair's_order": {"agree": 3, "disagree": 0}, "mean_difference": 0.0233, "mean_absolute_difference_as_percent_of_the_mean_size": 1.9, "mean_absolute_difference_in_changes_between_members_as_percent_of_their_mean_size": 3.6}, "r²SCAN+rVV10 against HSE06": {"on_each_member's_sign": {"agree": 3, "disagree": 0}, "on_each_pair's_order": {"agree": 2, "disagree": 0, "too_close_to_tell": 1}, "mean_difference": 0.09, "mean_absolute_difference_as_percent_of_the_mean_size": 7.3, "mean_absolute_difference_in_changes_between_members_as_percent_of_their_mean_size": 32.1}, "rev-vdW-DF2 against HSE06": {"on_each_member's_sign": {"agree": 3, "disagree": 0}, "on_each_pair's_order": {"agree": 1, "disagree": 0, "too_close_to_tell": 2}, "mean_difference": 0.143, "mean_absolute_difference_as_percent_of_the_mean_size": 11.6, "mean_absolute_difference_in_changes_between_members_as_percent_of_their_mean_size": 60.7}}}, {"quantity": "the (0/-1) level, in eV above the middle of each method's own gap", "methods_and_checks": ["Plane-wave DFT, of single defects or pairs in free-standing monolayers, in cells of 72 to 252 sites at Γ, with no spin–orbit coupling. Each charge's lowest shape and spin was searched for, and charged cells are corrected to a lone defect. HSE06, r²SCAN+rVV10 and rev-vdW-DF2 are relaxed on their own lattices. The screened hybrid, whose exact exchange follows the sheet's screening, is a single point on HSE06's structure. X_Y is X on a site of Y, v a vacancy, ad an adatom and i an interstitial. The levels missed their lab check, by about 15% of the gap against 12 that were measured on substrates, and ordered those no better than chance. HSE06's type of doping was right in 24 of 26 cases. No formation energy was checked against a measurement."], "members": [{"member": "-2%", "note": "HSE06's gap is 2.55 eV.", "HSE06": -0.27, "screened hybrid": -0.25, "r²SCAN+rVV10": -0.23, "rev-vdW-DF2": -0.25}, {"member": "0%", "note": "HSE06's gap is 2.36 eV.", "HSE06": -0.2, "screened hybrid": -0.19, "r²SCAN+rVV10": -0.21, "rev-vdW-DF2": -0.26}, {"member": "+2%", "note": "HSE06's gap is 1.87 eV.", "HSE06": -0.18, "screened hybrid": -0.17, "r²SCAN+rVV10": -0.21, "rev-vdW-DF2": -0.22}, {"member": "+4%", "note": "HSE06's gap is 1.38 eV. In rev-vdW-DF2 a carrier spreads over the cell, unlike in HSE06.", "HSE06": -0.17, "screened hybrid": -0.18, "r²SCAN+rVV10": -0.21, "rev-vdW-DF2": -0.22}], "agreement": {"margin": 0.1, "all methods": {"on_each_member's_sign": {"agree": 4, "disagree": 0}, "on_each_pair's_order": {"agree": 0, "disagree": 0, "too_close_to_tell": 6}}, "screened hybrid against HSE06": {"on_each_member's_sign": {"agree": 4, "disagree": 0}, "on_each_pair's_order": {"agree": 0, "disagree": 0, "too_close_to_tell": 6}, "mean_difference": 0.0075, "mean_absolute_difference_as_percent_of_the_mean_size": 6.1, "mean_absolute_difference_in_changes_between_members_as_percent_of_their_mean_size": null}, "r²SCAN+rVV10 against HSE06": {"on_each_member's_sign": {"agree": 4, "disagree": 0}, "on_each_pair's_order": {"agree": 0, "disagree": 0, "too_close_to_tell": 6}, "mean_difference": -0.01, "mean_absolute_difference_as_percent_of_the_mean_size": 14.6, "mean_absolute_difference_in_changes_between_members_as_percent_of_their_mean_size": null}, "rev-vdW-DF2 against HSE06": {"on_each_member's_sign": {"agree": 4, "disagree": 0}, "on_each_pair's_order": {"agree": 0, "disagree": 0, "too_close_to_tell": 6}, "mean_difference": -0.0325, "mean_absolute_difference_as_percent_of_the_mean_size": 20.7, "mean_absolute_difference_in_changes_between_members_as_percent_of_their_mean_size": null}}}]}